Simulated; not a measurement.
{"formula": "CsYZnSe3", "space_group": "Cmcm", "property": "relaxed structure and ground state", "method": {"name": "RPBE", "program": "dft", "in_general": "The crystal is relaxed with density functional theory in a plane-wave PAW code, using RPBE, a GGA functional, with spin. DFT starts from a learned potential's guess (PET-MAD or PET-OMat) where that lies near the starting structure, and from the starting structure too where the guess goes far. A few collinear magnetic orders are tried wherever a moment survives, and the relaxation keeps the starting symmetry unless such an order lowers it. All this is at 0 K, for perfectly ordered crystals, without zero-point energy, spin–orbit coupling, a Hubbard U or long-range dispersion forces."}, "structure": {"cell": {"a": 4.25, "b": 16.787, "c": 11.189}, "sites": [["Cs", "4c", 0, 0.2549, 0.25], ["Y", "4a", 0, 0, 0], ["Zn", "4c", 0, 0.5354, 0.25], ["Se", "4c", 0, 0.9453, 0.25], ["Se", "8f", 0, 0.3885, 0.5608]], "relaxed_in": "RPBE", "starting_structure": "a measured one from the Crystallography Open Database", "before_relaxation": {"space_group": "Cmcm", "cell": {"a": 4.141, "b": 15.814, "c": 10.928}, "sites": [["Cs", "4c", 0, 0.259, 0.25], ["Y", "4a", 0, 0, 0], ["Zn", "4c", 0, 0.5406, 0.25], ["Se", "4c", 0, 0.9456, 0.25], ["Se", "8f", 0, 0.3813, 0.5578]]}}, "values": {"volume_Å3_per_atom": 33.27, "density_g_per_cm3": 4.36, "formation_energy_eV_per_atom": -1.395, "band_gap_eV": 2.23, "least_direct_gap_eV": 2.23, "magnetic_order": "none"}, "measured": ["Measured at 153 K: a = 4.141 Å, b = 15.814 Å and c = 10.928 Å (Mitchell et al., Inorganic Chemistry, 2002; COD 4317677). The relaxed volume is 11.6% larger. In the measured cell, the relaxed fractional coordinates put every atom within 0.12 Å of its measured place."], "notes_on_the_results": {"notes": ["Relaxed CsYZnSe₃: space group Cmcm, 12 atoms in the primitive cell, 33.27 Å³ per atom, 4.36 g/cm³", "Neighbours: Cs has 8 Se (2 at 3.84, 4 at 3.85 and 2 at 4.14 Å). Y has 6 Se (4 at 2.91 and 2 at 2.94 Å) [YSe₆ octahedron, angles 86 to 94°]. Zn has 4 Se (2 at 2.47 and 2 at 2.61 Å) [ZnSe₄ tetrahedron, angles 107 to 118°]. Se1 has 2 Zn at 2.61 Å (109° apart), 2 Y at 2.94 Å and 2 Cs at 3.84 Å. Se2 has 1 Zn at 2.47 Å, 2 Y at 2.91 Å and 3 Cs (2 at 3.85 and 1 at 4.14 Å). The shortest Y–Zn distance is 3.56 Å.", "Formation energy: −1.395 eV per atom, from bcc Cs (space group Im-3m), hcp Y (space group P6_3/mmc), hcp Zn (space group P6_3/mmc) and trigonal Se (space group P3_121).", "Magnetism: no moments survive from a start with parallel spins.", "Band gap (RPBE): 2.23 eV, direct, at Γ."]}, "run_times": {"this_calculation": ["RPBE single point, 2 runs (12 atoms): 12 s (48 k-points, spin-polarised) and 19 s (120 k-points) on 4 vCPUs.", "RPBE relaxation (12 atoms, 48 k-points, 6 steps): 23 s on 4 vCPUs (Intel Xeon).", "RPBE single point with band energies, 2 runs (12 atoms, 24 k-points): 6 s (bands at 4 k-points) and 16 s (bands at 49 k-points) on 4 vCPUs (Intel Xeon).", "Together these used 5.1 vCPU-minutes."]}}